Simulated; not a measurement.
{"formula": "C16H19NO2", "space_group": "P2_1", "property": "relaxed structure and formation energy", "method": {"name": "r²SCAN+rVV10", "program": "dft", "known_error": "On molecular and organic crystals with hydrogen in our tests, none with a Hubbard U, it put 14 formation energies 0.1 eV per atom below their measured enthalpies, and made volumes 5% too small, on average. Its competing phases and elements may have used any of our builds. Put on one zero, their energies agreed within 0.13 meV per atom in nine of ten, but about one magnetic run in fifty ended in another state."}, "notes": ["The hull is built from a list of measured and predicted phases of these elements, in the same method. Most of those were relaxed by a learned potential and then loosely by DFT, which in a few left the potential's cell as it was.", "The formation energy leaves out zero-point energy, which matters with so much hydrogen.", "The cohesive energy is relative to free atoms, and not to free molecules.", "An organic compound can lie far above the hull and still keep, since its bonds change only over high barriers.", "The groups are judged by their atoms' distances, and leave out bonds to metals.", "A label such as C1 counts that element's sites, in the structure's order.", "The formation energy is relative to graphite, H₂ molecules, O₂ molecules and N₂ molecules.", "Our list of phases has no other structure of this formula, so none was compared.", "In a crystal of molecules, the gap in r²SCAN+rVV10 was typically 35 to 45% narrower than by G₀W₀ in our tests."], "structure": {"cell": {"a": 11.228, "b": 5.704, "c": 11.412, "beta": 117.45}, "sites": [["C", "2a", 0.0179, 0.0199, 0.1815], ["C", "2a", 0.0032, 0.3035, 0.881], ["C", "2a", 0.0681, 0.5961, 0.7693], ["C", "2a", 0.1092, 0.1627, 0.8923], ["C", "2a", 0.17, 0.5, 0.4566], ["C", "2a", 0.1764, 0.4589, 0.7832], ["C", "2a", 0.195, 0.2394, 0.8432], ["C", "2a", 0.215, 0.2956, 0.5528], ["C", "2a", 0.2725, 0.5483, 0.4311], ["C", "2a", 0.2809, 0.5583, 0.7483], ["C", "2a", 0.3012, 0.1578, 0.5052], ["C", "2a", 0.31, 0.5108, 0.1428], ["C", "2a", 0.3834, 0.3758, 0.5084], ["C", "2a", 0.4001, 0.6418, 0.8758], ["C", "2a", 0.4341, 0.4537, 0.6564], ["C", "2a", 0.4309, 0.8455, 0.2539], ["H", "2a", 0.063, 0.7449, 0.0797], ["H", "2a", 0.0525, 0.7666, 0.7222], ["H", "2a", 0.0791, 0.6024, 0.4256], ["H", "2a", 0.101, 0.129, 0.191], ["H", "2a", 0.1262, -0.0056, 0.9416], ["H", "2a", 0.1385, 0.2007, 0.5668], ["H", "2a", 0.2445, 0.0887, 0.4059], ["H", "2a", 0.2377, 0.7131, 0.6841], ["H", "2a", 0.2495, 0.5088, 0.1949], ["H", "2a", 0.2815, 0.6973, 0.3771], ["H", "2a", 0.2566, 0.6032, 0.0493], ["H", "2a", 0.2792, 0.1327, 0.853], ["H", "2a", 0.333, 0.3328, 0.1271], ["H", "2a", 0.3592, 0.0206, 0.5744], ["H", "2a", 0.3647, 0.7601, 0.9283], ["H", "2a", 0.4508, 0.6436, 0.664], ["H", "2a", 0.4628, 0.3572, 0.4793], ["H", "2a", 0.4489, 0.4926, 0.9402], ["H", "2a", 0.4735, 0.737, 0.8566], ["O", "2a", 0.3258, 0.9504, 0.2185], ["O", "2a", 0.4377, 0.622, 0.223], ["N", "2a", 0.3237, 0.3812, 0.6831]], "relaxed_in": "r²SCAN+rVV10", "before_relaxation": {"source": "a measured one from the Crystallography Open Database", "space_group": "P2_1", "cell": {"a": 11.351, "b": 5.794, "c": 11.73, "beta": 117.3}, "sites": [["C", "2a", 0.011, 0, 0.179], ["C", "2a", 0.0147, 0.2908, 0.8844], ["C", "2a", 0.0724, 0.5818, 0.7723], ["C", "2a", 0.1224, 0.1602, 0.8975], ["C", "2a", 0.1652, 0.4932, 0.4641], ["C", "2a", 0.1829, 0.4544, 0.7879], ["C", "2a", 0.2052, 0.2416, 0.8489], ["C", "2a", 0.2145, 0.2948, 0.5591], ["C", "2a", 0.2619, 0.542, 0.435], ["C", "2a", 0.283, 0.5558, 0.7493], ["C", "2a", 0.2956, 0.1596, 0.5089], ["C", "2a", 0.3129, 0.5246, 0.1506], ["C", "2a", 0.3743, 0.3756, 0.5085], ["C", "2a", 0.4027, 0.6422, 0.8706], ["C", "2a", 0.4295, 0.4534, 0.6513], ["C", "2a", 0.4362, 0.8508, 0.2631], ["H", "2a", 0.0414, 0.7367, 0.0812], ["H", "2a", 0.0538, 0.7253, 0.7283], ["H", "2a", 0.0815, 0.5675, 0.4319], ["H", "2a", 0.0857, 0.0884, 0.1894], ["H", "2a", 0.1395, 0.015, 0.9398], ["H", "2a", 0.1433, 0.2043, 0.5665], ["H", "2a", 0.2416, 0.0943, 0.4223], ["H", "2a", 0.2417, 0.6884, 0.6896], ["H", "2a", 0.2569, 0.5332, 0.1939], ["H", "2a", 0.2611, 0.6599, 0.3783], ["H", "2a", 0.2695, 0.6058, 0.0682], ["H", "2a", 0.2784, 0.1504, 0.8575], ["H", "2a", 0.3265, 0.3626, 0.1357], ["H", "2a", 0.3515, 0.0385, 0.5689], ["H", "2a", 0.3726, 0.7483, 0.9169], ["H", "2a", 0.4364, 0.6255, 0.6558], ["H", "2a", 0.4408, 0.3549, 0.4757], ["H", "2a", 0.4481, 0.5106, 0.9258], ["H", "2a", 0.4639, 0.7229, 0.8467], ["O", "2a", 0.3338, 0.956, 0.2315], ["O", "2a", 0.4399, 0.6314, 0.2303], ["N", "2a", 0.3237, 0.3793, 0.6847]]}}, "values": {"formation_energy_eV_per_atom": -0.119, "energy_above_hull_meV_per_atom": 192, "cohesive_energy_eV_per_atom": 4.81, "band_gap_eV": 3.87, "gap_is_direct": true, "least_direct_gap_eV": 3.87, "density_g_per_cm3": 1.32, "volume_Å3_per_atom": 8.54, "magnetic_order": "none", "covalent_groups_of_non_metals_per_formula_unit": {"C16H19NO2": 1}, "dimensions_of_bonding": 0, "is_polar": true, "nearest_neighbours_Å": {"C–H": 1.08, "C–O": 1.22, "C–C": 1.34, "C–N": 1.46}, "neighbours": {"C1, C2, C3, C4 and C7": "1 H at 1.08 to 1.09 Å and 2 C at 1.39 to 1.40 Å (C–C–C 120 to 121°)", "C5 and C9": "1 H at 1.08 Å and 2 C (1 at 1.34 and 1 at 1.51 to 1.52 Å) (C–C–C 106 to 107°)", "C6": "3 C (1 at 1.39, 1 at 1.40 and 1 at 1.51 Å)", "C8, C10 and C15": "1 H at 1.09 to 1.11 Å, 1 N at 1.46 to 1.51 Å and 2 C at 1.51 to 1.58 Å", "C11": "2 H at 1.09 Å (111° apart) and 2 C at 1.53 and 1.54 Å (C–C–C 93°)", "C12": "3 H (1 at 1.08 and 2 at 1.09 Å) and 1 O at 1.44 Å", "C13": "1 H at 1.09 Å and 3 C (1 at 1.51, 1 at 1.54 and 1 at 1.58 Å)", "C14": "3 H at 1.09 Å and 1 C at 1.53 Å", "C16": "2 O at 1.22 and 1.33 Å (123° apart) and 1 C at 1.51 Å", "H1, H2, H3, H4, H5, H6, H7, H8, H9, H10, H11, H12, H13, H14, H15, H16, H17, H18 and H19": "1 C at 1.08 to 1.11 Å", "O1": "1 C at 1.22 Å", "O2": "2 C at 1.33 and 1.44 Å (115° apart)", "N": "3 C (1 at 1.46, 1 at 1.47 and 1 at 1.51 Å)"}, "lowest_mixture_of_other_formulas": [{"formula": "CH4", "space_group": "I-43m", "share_of_atoms": 0.395, "formation_energy_eV_per_atom": -0.258, "structure_is_from": "the Materials Project"}, {"formula": "C", "share_of_atoms": 0.342}, {"formula": "NH3·H2O", "space_group": "Pbca", "share_of_atoms": 0.184, "formation_energy_eV_per_atom": -0.675}, {"formula": "H2O", "space_group": "R-3", "share_of_atoms": 0.079, "formation_energy_eV_per_atom": -1.067, "structure_is_from": "the Materials Project"}], "energy_above_that_mixture_meV_per_atom": 192}, "measured": ["Measured at 100 K: a = 11.351 Å, b = 5.794 Å, c = 11.730 Å and β = 117.30° (Rossegger et al., Polymer Chemistry, 2012; COD 1515332). The relaxed volume is 5.4% smaller. In the measured cell, the relaxed fractional coordinates put every atom but H within 0.15 Å of its measured place, and every H within 0.32 Å. A measured place of H is often rough, above all where it was found with X-rays, which hardly see H and put it too near the atom that it is bonded to."], "notes_on_the_results": {"notes": ["DFT reaches this structure both by itself and after a learned potential has taken the relaxation's first steps. No distortion of lower symmetry was looked for, except any that an order of spins or orbitals brings, so the crystal may be unstable against one.", "Its volume ends 5% smaller than in the measured structure from which it began. The calculation leaves out thermal and zero-point expansion.", "The strongest bonds, judged by their lengths, form separate C₁₆H₁₉O₂N groups, and the shortest contact between those is H–H at 2.16 Å. Between atoms other than H it is C–O at 3.29 Å.", "No moments survive from a start with parallel spins.", "The band gap is direct, at the zone-boundary point k = (0, 0, 0.5). The valence bands are as high at a point near k = (0.22, 0, −0.42), to within 0.01 eV. Here k is in the reciprocal axes of the conventional cell."]}, "run_times": {"relaxation_and_ground_state": ["The learned potential PET-MAD, first guess at the structure, which DFT may not use (76 atoms): 62 s on 4 vCPUs (AMD EPYC).", "r²SCAN+rVV10 single point, 2 runs (76 atoms, 16 k-points, spin-polarised): 19 to 22 s each on 16 vCPUs.", "r²SCAN+rVV10 relaxation, 4 runs (76 atoms): from 13 s (12 k-points, 3 steps) to 37 s (16 k-points, 12 steps) on 16 vCPUs (AMD EPYC), summing to 1.7 min.", "r²SCAN+rVV10 single point with band energies, 2 runs (76 atoms, 16 k-points): 17 s (bands at 17 k-points) and 37 s (bands at 56 k-points) on 16 vCPUs (AMD EPYC).", "Together these used 56 vCPU-minutes."]}}